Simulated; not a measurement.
{"formula": "Ti(AsO4)F", "space_group": "C2/c", "property": "electronic permittivity and Born charges", "method": {"name": "HSE06 perturbation theory, with the ions held, on the structure from r²SCAN", "program": "dft", "known_error": "In our tests of HSE06 on 19 crystals without moments, the electronic permittivity was typically 2% from the measured one, and at worst 35% too low."}, "notes": ["The indices and the reflectance, at normal incidence, hold well below the gap and above the vibrations, and the polarisability is by Clausius and Mossotti's relation. A single permittivity is a mean over directions, and the single index and the reflectance follow from the mean electronic permittivity. The principal indices are listed lowest first, and the birefringence is their spread.", "Tensors have x along a and y in the plane of a and b, and a Born tensor is that of the atom at its site's listed position, with a row for each direction of the field. An element's sites are numbered in the structure's order.", "The structure's stability wasn't tested in HSE06.", "The remaining notes are on the crystal's structure and ground state.", "In a wide-gap oxide of Ti, V, Nb, Ta, Mo or W, the gap in r²SCAN is typically 0 to 15% below the measured edge of absorption, by our tests."], "values": {"electronic_permittivity": 3.59, "refractive_index": 1.9, "principal_refractive_indices": [1.786, 1.903, 1.992], "birefringence": 0.206, "reflectance_below_the_gap": 0.096, "electronic_polarisability_Å3_per_formula_unit": 9.93, "electronic_permittivity_tensor": [[3.78, 0, -0.34], [0, 3.62, 0], [-0.34, 0, 3.38]], "born_charges_e": [{"site": "Ti", "mean": 5.75, "tensor": [[6.29, 0.68, -0.73], [1.96, 5.42, -0.4], [-0.39, 1.66, 5.55]]}, {"site": "As", "mean": 4.73, "tensor": [[5.04, 0, -0.36], [0, 4.77, 0], [-0.76, 0, 4.37]]}, {"site": "O1", "mean": -2.28, "tensor": [[-3.5, -0.51, 1.44], [-1.01, -1.42, 0.53], [1.45, 0.19, -1.9]]}, {"site": "O2", "mean": -2.22, "tensor": [[-1.49, -0.92, -0.37], [-0.78, -3.35, -0.89], [-0.34, -1.34, -1.83]]}, {"site": "F", "mean": -1.48, "tensor": [[-1.34, 0, -1.06], [0, -0.65, 0], [-1.07, 0, -2.45]]}]}, "structure": {"cell": {"a": 7.58, "b": 7.289, "c": 7.474, "beta": 119.65}, "sites": [["Ti", "4c", 0.25, 0.25, 0], ["As", "4e", 0, 0.1342, 0.25], ["O", "8f", 0.1156, 0.2702, 0.1589], ["O", "8f", 0.1716, -0.0007, 0.9412], ["F", "4e", 0, 0.6797, 0.25]], "relaxed_in": "r²SCAN", "starting_structure": "a guess, made by putting other elements into another crystal's structure, and relaxing or resizing it with learned potentials"}, "ground_state": {"method": "r²SCAN", "program": "dft", "energy_above_hull_meV_per_atom": 0, "magnetic_order": "none"}, "run_times": {"this_property": ["HSE06 single point (14 atoms, 18 k-points): 12 s on 16 vCPUs (AMD EPYC).", "HSE06 DFPT permittivity and Born charges with their ground state (14 atoms, 18 k-points, further k-points of its own for the field's response): 48 s on 16 vCPUs (AMD EPYC).", "Together these used 16 vCPU-minutes."]}}